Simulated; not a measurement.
{"formula": "RbGdW2O8", "space_group": "C2/c", "property": "dielectric response", "method": {"name": "r²SCAN finite displacements for the vibrations and the Born charges, by forces and Berry phases, and HSE06 perturbation theory for the electronic permittivity, at 0 K, in its magnetic order", "program": "dft", "known_error": "In our tests of this method on magnetic insulators in which HSE06 gave a value, most of them with a U, the electronic permittivity was typically 5% from the measured one (12 crystals, whose mean errors reached 10%), and the static one typically 7% (15, many measured at room temperature, whose mean errors reached 21%)."}, "notes": ["Perturbation theory here doesn't take r²SCAN with spin, so the electronic permittivity is HSE06's, on the same structure.", "The indices and the reflectance, at normal incidence, hold well below the gap and above the vibrations, and the polarisability is by Clausius and Mossotti's relation. A single permittivity is a mean over directions, and the single index and the reflectance follow from the mean electronic permittivity. The principal indices are listed lowest first, and the birefringence is their spread.", "Tensors have x along a and y in the plane of a and b, and a Born tensor is that of the atom at its site's listed position, with a row for each direction of the field. An element's sites are numbered in the structure's order.", "The listed frequencies are harmonic, at Γ and transverse, with each degenerate set given once. Stability away from Γ wasn't calculated.", "The values leave out spin–orbit coupling.", "The remaining notes are on the crystal's structure and ground state.", "In a wide-gap oxide of Ti, V, Nb, Ta, Mo or W, the gap in r²SCAN is typically 0 to 15% below the measured edge of absorption, by our tests.", "r²SCAN can choose the wrong magnetic order, or give one to a crystal that really has none."], "caution": "The crystal's structure or ground state is in some doubt; see the notes after the results.", "structure": {"cell": {"a": 10.729, "b": 10.537, "c": 7.604, "beta": 130.53}, "sites": [["Rb", "4e", 0, 0.1977, 0.25], ["Gd", "4e", 0, 0.7726, 0.25], ["W", "8f", 0.1942, 0.499, 0.732], ["O", "8f", 0.0237, 0.3931, 0.9719], ["O", "8f", 0.1301, 0.0785, 0.6939], ["O", "8f", 0.1881, 0.4291, 0.4379], ["O", "8f", 0.2273, 0.1569, 0.1317]], "relaxed_in": "r²SCAN", "starting_structure": "a measured one from the Crystallography Open Database"}, "values": {"static_permittivity": 12.5, "electronic_permittivity": 3.91, "ionic_permittivity": 8.57, "refractive_index": 1.98, "principal_refractive_indices": [1.951, 1.981, 2.003], "birefringence": 0.052, "reflectance_below_the_gap": 0.108, "electronic_polarisability_Å3_per_formula_unit": 19.2, "static_permittivity_tensor": [[13.8, 0, -0.4], [0, 11.9, 0], [-0.4, 0, 11.8]], "electronic_permittivity_tensor": [[3.98, 0, -0.04], [0, 3.81, 0], [-0.04, 0, 3.96]], "born_charges_e": [{"site": "Rb", "mean": 1.3, "tensor": [[1.2, 0, 0.08], [0, 1.47, 0], [0.1, 0, 1.23]]}, {"site": "Gd", "mean": 4.8, "tensor": [[4.52, 0, -0.17], [0, 5.57, 0], [-0.04, 0, 4.31]]}, {"site": "W", "mean": 5.77, "tensor": [[6.21, -0.21, -0.21], [0.49, 5.02, -0.52], [-0.24, -0.3, 6.09]]}, {"site": "O1", "mean": -2.43, "tensor": [[-1.92, 0.33, -0.73], [0.42, -2.44, -0.79], [-0.56, -0.81, -2.94]]}, {"site": "O2", "mean": -2.19, "tensor": [[-3.48, 1.6, -0.33], [1.51, -1.89, 0.23], [-0.41, 0.36, -1.19]]}, {"site": "O3", "mean": -2.01, "tensor": [[-2.32, -0.53, 1.56], [-0.26, -1.14, 0.27], [1.45, 0.55, -2.58]]}, {"site": "O4", "mean": -2.19, "tensor": [[-1.35, 0.29, -0.25], [0.05, -3.08, 1.22], [-0.27, 1.39, -2.15]]}], "infrared_active_frequencies_cm-1": [92, 92, 97, 100, 115, 125, 139, 160, 180, 180, 188, 228, 264, 281, 299, 308, 323, 342, 365, 366, 393, 410, 432, 436, 449, 590, 608, 733, 757, 758, 825, 872, 926], "permittivity_that_each_adds": [0.06, 0.01, 0.03, 0.64, 0.02, 1.33, 0.67, 0.06, 0.45, 0.89, 0.12, 0.0, 0.93, 0.05, 0.03, 0.19, 0.05, 0.15, 0.03, 0.65, 0.0, 0.2, 0.01, 0.0, 0.36, 0.57, 0.28, 0.11, 0.14, 0.41, 0.05, 0.07, 0.02], "other_optical_frequencies_cm-1": [70, 84, 85, 91, 99, 113, 122, 130, 144, 160, 172, 204, 211, 215, 234, 255, 272, 278, 299, 314, 342, 343, 374, 399, 412, 446, 522, 526, 662, 665, 737, 751, 765, 799, 898, 939], "highest_polar_longitudinal_frequency_cm-1": 943}, "ground_state": {"method": "r²SCAN", "program": "dft", "energy_above_hull_meV_per_atom": 0, "magnetic_order": "antiferromagnetic", "kind_of_order_is_decided_in_this_method": false}, "notes_on_the_results": {"notes": ["Of the 8.57 that the ions add to the mean permittivity, 1.33 comes from the vibration at 125 cm⁻¹ (kinetic energy 44% Gd, 23% W, 22% Rb and 11% O), 0.93 from that at 264 cm⁻¹ (89% O and 11% W) and 0.89 from that at 180 cm⁻¹ (43% O, 35% Gd and 22% W). The lowest vibration that adds 0.1 or more is at 100 cm⁻¹ (36% W, 35% Rb and 20% Gd), and adds 0.64. The polar vibrations' mean frequency, weighted by what each adds and taken over inverse squares, is 180 cm⁻¹.", "The lowest optical vibration's kinetic energy is 39% W, 31% Gd and 24% Rb, and the highest one's 97% O.", "The structure's symmetry forbids piezoelectricity.", "For comparison, the crystal was relaxed again and calculated wholly in PBEsol, with a U of 6.2 eV on W. Its volume there is 1.3% smaller. Its gap on the k-mesh is then 3.60 eV. That gives a mean electronic permittivity of 4.55 and a static one of 14.8, with the lowest vibration at 66 cm⁻¹. That relaxation, and any run in PBEsol with phonons or Berry phases, count in this record's times, but not in its values.", "The remaining notes are on the crystal's structure and ground state.", "Learned potentials relaxed some other structures of this formula and put them higher, and DFT didn't calculate them, so one may still be lower.", "The magnetic order is undecided, since the lowest states are too close to rank with confidence."]}, "run_times": {"this_property": ["r²SCAN finite-difference Γ-point phonons with their ground state (24 atoms, 3×3×3 k-mesh, spin-polarised): 12 min on 16 vCPUs (AMD EPYC).", "r²SCAN single point with Berry-phase polarisation (24 atoms, 3×3×3 k-mesh, spin-polarised): 32 s on 4 vCPUs (AMD EPYC).", "r²SCAN single point with Berry-phase polarisation, 36 runs (24 atoms, 3×3×3 k-mesh, spin-polarised): 13 to 25 s each on 16 vCPUs, summing to 11 min.", "HSE06 single point (24 atoms, 2×2×2 k-mesh, spin-polarised): 26 s on 16 vCPUs (AMD EPYC).", "HSE06 DFPT permittivity and Born charges with their ground state (24 atoms, 2×2×2 k-mesh, further k-points of its own for the field's response, spin-polarised): 5.2 min on 16 vCPUs (AMD EPYC).", "PBEsol+U single point (24 atoms, 3×3×3 k-mesh, spin-polarised): 25 s on 4 vCPUs (AMD EPYC).", "PBEsol+U single point (24 atoms, 5×5×5 k-mesh, spin-polarised): 28 s on 16 vCPUs (AMD EPYC).", "PBEsol+U relaxation (24 atoms, 3×3×3 k-mesh, spin-polarised, 7 steps): 22 s on 16 vCPUs (AMD EPYC).", "PBEsol+U single point with band energies, 3 runs (24 atoms, 5×5×5 k-mesh, spin-polarised): from 35 s (bands at 15 k-points) to 44 s (bands at 75 k-points) on 16 vCPUs (AMD EPYC), summing to 1.9 min.", "PBEsol+U DFPT Γ-point phonons, permittivity and Born charges with their ground state (24 atoms, 3×3×3 k-mesh, further k-points of its own for the field's response, spin-polarised): 2.6 min on 16 vCPUs (AMD EPYC).", "Together these used 9.1 vCPU-hours."]}}